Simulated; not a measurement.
{"formula": "Sn6SiO8", "space_group": "P6_3mc", "property": "surface energy and band edges", "of": {"face": "(1 0 -1 0)", "termination": "Sn, with O at 0.48 Å beneath it as cut"}, "method": {"name": "r²SCAN on a slab, with HSE06 for the band edges that are marked so", "program": "dft", "known_error": "In our tests on ten faces, ionisation energies were on average 0.4 eV off in HSE06 and 0.8 in r²SCAN, and up to 1.1 and 1.7 too low (MgO), and seven faces' affinities 0.3 and 0.4 eV off on average, and up to 0.9 and 1.2; the surface energy is untested."}, "notes": ["The band edges are the crystal's own, and leave out the face's states in the gap.", "The cut parts a slightly buckled plane of atoms, and a face that ends in the whole plane can have very different values.", "The cut breaks 6.9 Sn–O (2.41 to 2.48 Å) bonds per nm², for the two new faces together.", "The slab is bare and stoichiometric. A learned potential (PET-OMat) chose its cut and starting positions, from which r²SCAN relaxed it, with its middle held. A reconstruction may have been missed.", "The values leave out spin–orbit coupling.", "The remaining notes are on the crystal's structure and ground state.", "The gap in r²SCAN is typically 20 to 30% too narrow, by our tests."], "caution": "Some of these results are doubtful; see the notes after them.", "structure": {"cell": {"a": 7.321, "c": 11.847}, "sites": [["Sn", "6c", 0.1723, 0.8277, 0], ["Sn", "6c", 0.4941, 0.5059, 0.2425], ["Si", "2b", "1/3", "2/3", 0.499], ["O", "2b", "1/3", "2/3", 0.3601], ["O", "2b", "1/3", "2/3", 0.9781], ["O", "6c", 0.1933, 0.8067, 0.1744], ["O", "6c", 0.4559, 0.5441, 0.546]], "relaxed_in": "r²SCAN", "starting_structure": "a measured one from the Crystallography Open Database", "slab": {"atoms": 90, "thickness_A": 19.0, "surface_cell": {"a": 7.32, "b": 11.85, "gamma": 90.0}}}, "values": {"surface_energy_J_per_m2": 0.21, "ionisation_energy_eV": 5.45, "electron_affinity_eV": 3.36, "ionisation_energy_hse06_eV": 5.68, "electron_affinity_hse06_eV": 3.14, "gap_at_face_eV": 1.82, "filled_surface_states_above_valence_top_eV": 0.27, "tensile_surface_stress_averaged_over_directions_N_per_m": -0.8, "outer_atoms_move_out_from_slab_middle_A": {"Sn": -0.15}}, "ground_state": {"method": "r²SCAN", "program": "dft", "energy_above_hull_meV_per_atom": 45, "magnetic_order": "none"}, "notes_on_the_results": {"notes": ["Relaxing moves O atoms by up to 1.4 Å, so the values are of a face that has rearranged, and may no longer end as it was cut.", "Relaxed in a learned potential, the crystal itself gains a little by distorting, which may have lowered this surface energy by up to 0.02 J/m²."]}, "run_times": {"this_property": ["The learned potential PET-OMat, first guess at the structure, which DFT may not use (30 atoms): 8 s on 4 vCPUs (Intel Xeon).", "The learned potential PET-OMat, screening and relaxations of candidate slabs, 5 runs: from 12 s (at most 128 atoms) to 10 min (at most 128 atoms, 10 faces) on 16 vCPUs (Intel Xeon), summing to 21 min.", "r²SCAN relaxation in a fixed cell, 6 runs (cell with vacuum): from 44 s (60 atoms, 6 k-points, 5 steps) to 7.7 min (240 atoms, 2 k-points, 10 steps) on 16 vCPUs, summing to 18 min.", "r²SCAN single point, 8 runs: from 28 s (60 atoms, 6 k-points, cell with vacuum) to 5.2 min (240 atoms, 4 k-points, cell with vacuum) on 16 vCPUs (AMD EPYC), summing to 13 min.", "r²SCAN single point, 3 runs: from 53 s (30 atoms, 24 k-points) to 74 s (60 atoms, 4 k-points, cell with vacuum) on 4 vCPUs (AMD EPYC), summing to 3.2 min.", "r²SCAN single point with band energies, 3 runs (cell with vacuum): from 2.0 min (90 atoms, 6 k-points, bands at 14 k-points) to 17 min (240 atoms, 4 k-points, bands at 9 k-points) on 16 vCPUs (AMD EPYC), summing to 23 min.", "r²SCAN single point with band energies, 2 runs (30 atoms, bands at 1 k-point): 31 s (18 k-points) and 35 s (32 k-points) on 4 vCPUs (AMD EPYC).", "HSE06 single point (30 atoms, 32 k-points): 70 s on 16 vCPUs (AMD EPYC).", "HSE06 single point (60 atoms, 4 k-points, cell with vacuum): 47 min on 16 vCPUs (AMD EPYC).", "HSE06 single point (90 atoms, 2 k-points, cell with vacuum): 48 min on 32 vCPUs (Intel Xeon).", "Together these used 59 vCPU-hours.", "These runs were for 3 cuts of its faces together."]}}